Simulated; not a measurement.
{"formula": "BaAuP", "space_group": "P6_3/mmc", "property": "orbital make-up of the electronic states", "method": {"name": "r²SCAN+rVV10, with Löwdin's projections of the states", "program": "our DFT code", "known_error": "In our tests on 61 crystals, our DFT code and VASP agreed within 0.05 eV on a centre and 1 point on a share nine times in ten, but another choice of orbitals often changes a share by 10 to 60% of itself, and typically moves a centre by 0.1 eV, or by 0.3 for an early metal's d and 0.7 for a metal's p."}, "notes": ["Our DFT code projects the states on free atoms' orbitals, made orthogonal by Löwdin's method, and our own script averages over energy, so counts and shares are approximate.", "A shell's centre is the mean energy of the middle 80% of its filled states, over all its element's atoms, and its marks are the means around their 10% and 90% points. Its count includes its share of the bonds, so a formally empty shell has one too.", "Energies are from the Fermi level, and states are counted down to −12 eV, or −17 for Ba 5p and P 3p. A shell may have gaps between its marks, so its centre is a mean and needn't be a level. Weight in a distant band can pull a mark far out, and the centre too.", "Densities of states are of both spins, and are converged to about 5%, except beside narrow peaks and in dips. Those at the Fermi level are averaged over about 0.1 eV, so beside a steep edge they take in its tail.", "The rest of the states lies in shells that aren't named, such as most elements' outer s, or in no orbital, as between the atoms. Most metals' empty p shells aren't projected on, so their neighbours' counts and shares take in part of that weight.", "The empty d shell of Ba is projected on for the shares, and not for the counts.", "The d shell of Ba is wide enough to take in part of the neighbours' states, so its weight at the Fermi level can be too high.", "These states are calculated without spin–orbit coupling, which would split Au 5d and Ba 5p."], "structure": {"cell": {"a": 4.408, "c": 9.037}, "sites": [["Ba", "2a", 0, 0, 0], ["Au", "2c", "1/3", "2/3", 0.25], ["P", "2d", "1/3", "2/3", 0.75]], "relaxed_in": "r²SCAN+rVV10", "starting_structure": "a calculated one from the Materials Project"}, "values": {"filled_shells": {"Ba 5p": {"electrons_per_atom": 6.0, "centre_eV": -13.9, "lower_mark_eV": -14.2, "upper_mark_eV": -12.9}, "Au 5d": {"electrons_per_atom": 9.7, "centre_eV": -5.24, "lower_mark_eV": -6.2, "upper_mark_eV": -3.7}, "P 3p": {"electrons_per_atom": 4.5, "centre_eV": -3.13, "lower_mark_eV": -6.3, "upper_mark_eV": -1.3}}, "states_at_the_fermi_level_per_eV_per_atom": 0.078, "mean_states_per_eV_per_atom_in_ranges_from_the_fermi_level": {"−1.5 to 0 eV": 0.22, "−0.3 to 0 eV": 0.054, "0 to 0.3 eV": 0.12, "0 to 1.5 eV": 0.44}, "shares_at_the_fermi_level_percent": {"Ba 5d": 53, "P 3p": 22, "Au 5d": 7, "the rest": 18}, "states_at_the_fermi_level_per_eV_per_atom_of_its_element": {"Ba 5d": 0.12, "Au 5d": 0.017, "P 3p": 0.051}}, "ground_state": {"method": "r²SCAN+rVV10", "program": "our DFT code", "energy_above_hull_meV_per_atom": 0, "magnetic_order": "none"}, "notes_on_the_results": {"notes": ["Within 1.5 eV of the Fermi level the density of states, per eV and atom and averaged over about 0.1 eV, is highest (1.07) at the lower end of that range. Within 1.5 eV of the Fermi level it is lowest (0.049) at −0.15 eV."]}, "run_times": {"this_property": ["Our DFT code, r²SCAN+rVV10 single point with density of states, 2 runs (6 atoms, 324 k-points, 2,312-point k-mesh for the density of states): 12 to 14 s each on 16 vCPUs.", "Of these, the runs added for the analysis of the shells used 3.2 vCPU-minutes.", "Of these, the runs added for the analysis of the Fermi level used 3.7 vCPU-minutes."]}}